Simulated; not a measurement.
{"formula": "NiMn(SeO4)2", "space_group": "P-3m1", "property": "refractive index and optical absorption", "method": {"name": "r²SCAN+U by independent particles, moved to HSE06's gap, without excitons, local fields, phonons or spin–orbit coupling", "program": "dft", "known_error": "We have no test on magnets, and in our tests on 54 other crystals with direct gaps over 1.2 eV, it missed the refractive index measured below the gap by 3% on average."}, "notes": ["In a magnet one shift for all transitions is crude, and those within an ion's own shell, which colour many such crystals, are missing.", "The onsets share the error of HSE06's gap. In our tests on 44 magnetic insulators of 3d metals, HSE06 missed the measured gap, mostly an edge of absorption, by 0.7 eV on average, and was usually too wide.", "The remaining notes are on the crystal's structure and ground state.", "In our tests on oxides, the gap in r²SCAN with a U missed measured ones by 0.5 eV on average, and was about as often too wide as too narrow.", "r²SCAN+U can choose the wrong magnetic order, or give one to a crystal that really has none."], "caution": "Some of these results are doubtful; see the notes after them.", "structure": {"cell": {"a": 5.355, "c": 6.209}, "sites": [["Ni", "1a", 0, 0, 0], ["Mn", "1b", 0, 0, 0.5], ["Se", "2d", "1/3", "2/3", 0.3024], ["O", "2d", "1/3", "2/3", 0.5616], ["O", "6i", 0.163, 0.837, 0.2223]], "relaxed_in": "r²SCAN+U (U = 2.4 eV on Ni and 1.7 eV on Mn)", "starting_structure": "a calculated one from the Alexandria database"}, "values": {"refractive_index_at_long_wavelengths": 1.82, "electronic_permittivity": 3.32, "refractive_index_at_589_nm": 1.85, "refractive_index_at_589_nm_by_polarisation": {"across c": 1.86, "along c": 1.84}, "birefringence_at_long_wavelengths": 0.015, "birefringence_at_589_nm": 0.02, "abbe_number": 36, "onset_of_direct_absorption_at_1_per_μm_eV": 4.78, "onset_above_band_gap_eV": 0.66, "onset_of_direct_absorption_at_10_per_μm_eV": 5.05, "direct_absorption_at_589_nm_per_μm": 0, "efficiency_of_an_ideal_solar_cell_0.5_μm_thick_by_direct_absorption_percent": 0.0}, "ground_state": {"method": "r²SCAN+U", "program": "dft", "energy_above_hull_meV_per_atom": 136, "magnetic_order": "antiferromagnetic"}, "notes_on_the_results": {"notes": ["Every transition is moved up by 1.13 eV, which makes the least direct gap 4.13 eV, as in HSE06. That is also its band gap.", "The transition across r²SCAN+U's least direct gap is forbidden or nearly so: its Kane energy 2|p|²/m is under 0.01 eV. The first transition at that point whose mean Kane energy is 1 eV or more lies 0.73 eV higher.", "Direct absorption that is under 1 per μm, but can still matter in a thick piece, begins at the least direct gap of 4.13 eV.", "Some polarisation reaches 1 per μm at 4.61 eV, and at 4.92 eV all of them do, a spread of 0.31 eV. By axis, it is first reached at 4.64 eV across c and 4.92 eV along c.", "Up to 11 eV, the mean ε₂, smoothed by 0.1 eV, has peaks of 2.8 at 7.4 eV and 3.8 at 9.8 eV.", "The order of its spins splits polarisations that the given structure makes alike, so the spread of the onsets is unsure, and the birefringence may owe something to that order."]}, "run_times": {"this_property": ["HSE06 single point with band energies (24 atoms, 24 k-points, bands at 6 k-points, spin-polarised): 66 s on 16 vCPUs (AMD EPYC).", "r²SCAN+U single point with independent-particle optics (24 atoms, 144 k-points, 202 bands, k·p interpolation between the k-points, spin-polarised): 1.8 min on 16 vCPUs (AMD EPYC).", "r²SCAN+U single point with independent-particle optics (24 atoms, 144 k-points, 1 k-point for the optics, 57 empty bands, spin-polarised): 59 s on 16 vCPUs (AMD EPYC).", "Together these used 62 vCPU-minutes."]}}